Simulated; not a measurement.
{"formula": "CsTmZnTe3", "space_group": "Cmcm", "property": "point defect", "of": {"defect": "Te vacancy", "site": ["Te", "8f", 0, 0.3784, 0.5547]}, "method": {"name": "DD-RSH-CAM supercell at one k-point, with the atoms held where r²SCAN+rVV10 left them after a search in PBEsol, and corrected for its size", "program": "VASP 6.6.1, with our DFT code for the band gap and the permittivities, and pydefect 0.10.1 for the correction", "known_error": "Seven anion vacancies' levels were 0.2 eV from measured ones on average."}, "notes": ["VASP then ran DD-RSH-CAM on three of the defect's structures and on the perfect cell, with the atoms held. Those are the states that were stable in r²SCAN or might become so, and the hybrid hasn't tested any other charge. The valence-band top is the perfect cell's highest level, moved by r²SCAN's step from its k-point to the true top, and the gap of 2.5 eV is DD-RSH-CAM's by our DFT code. These values leave out spin–orbit coupling, which narrows the ground state's gap by 0.24 eV. The 4f electrons of Tm are held in the core, so any band edge, level or trapping that they would bring is left out. DD-RSH-CAM's share of exact exchange falls from 100% at short range to 16% at long range, which is the inverse of the crystal's electronic permittivity, and is half way between at 0.4 Å.", "The remaining notes are on the crystal's structure and ground state.", "Tm is calculated as trivalent, with its 4f electrons held in the core, so their moment and levels are left out. Its PAW file is pslibrary's, regenerated with an added f projector that was set by agreement with VASP.", "Tm's empty 4f level may really lie below the conduction band, and narrow the gap.", "The gap in r²SCAN+rVV10 is typically 20 to 30% too narrow, by our tests.", "With spin–orbit coupling a gap in r²SCAN+rVV10 is usually too narrow, so it needn't be nearer the real one than the gap without.", "The ground state's values with spin–orbit coupling are our DFT code's without it, plus the changes that VASP finds in r²SCAN, since our DFT code can't add it with our PAW files that hold 4f electrons in the core."], "caution": "Some of these results are doubtful; see the notes after them.", "structure": {"cell": {"a": 4.346, "b": 16.742, "c": 11.509}, "sites": [["Cs", "4c", 0, 0.2549, 0.25], ["Tm", "4a", 0, 0, 0], ["Zn", "4c", 0, 0.5401, 0.25], ["Te", "4c", 0, 0.9419, 0.25], ["Te", "8f", 0, 0.3784, 0.5547]], "relaxed_in": "r²SCAN+rVV10", "starting_structure": "a measured one from the Crystallography Open Database"}, "values": {"host_band_gap_eV": 2.46, "stable_charges": [2, 0], "further_charges_may_be_stable": true, "transition_levels": [{"charges": "+2/0", "above_valence_band_eV": 1.02, "below_conduction_band_eV": 1.44}]}, "ground_state": {"method": "r²SCAN+rVV10", "program": "our DFT code", "energy_above_hull_meV_per_atom": 0, "magnetic_order_without_4f_moments": "none"}, "notes_on_the_results": {"notes": ["Charges from +2 to 0 were calculated, in a supercell of 48 atoms whose images lie 10.6 Å apart. There, at one mean-value k-point, away from Γ, VASP relaxed eight defect structures with PBEsol, and then, with r²SCAN+rVV10, the best at each charge that the defect held. A relaxation stops, often at its first step in the second functional, once it is predicted to gain under 4 meV more in the first or 8 meV in the second, and that gain is counted. One that runs out of steps may have up to 50 meV left. The size correction (after Kumagai and Oba) uses a static permittivity of 7.1 to 13.5 by axis. Of two sites it is on the one that is lowest at a charge of +2, by 0.46 eV in PBEsol. Its other charges were started only there, and on another site its levels may differ.", "As the Fermi level rises through the gap, the defect's charge seems to go from +2 to 0. (+2/0) lies 1.02 eV above the valence-band top and 1.44 eV below the conduction-band bottom. It takes more than one electron at once, but there the charge +1 lies 0.05 eV higher, so near that a negative U isn't shown. No negative state was found to be stable in the gap.", "Counting from the valence-band top, the study from r²SCAN+rVV10's energies, in HSE06's gap of 2.1 eV, has (+2/0) at 0.63 eV. That puts (+2/0) 1.46 eV below HSE06's conduction-band bottom.", "At a charge of +2, its nearest Zn (at first 2.63 Å away) moves about 0.85 Å outwards, and its 2 nearest Tm (at first 3.04 Å away) move about 0.45 Å outwards. At a charge of 0, its nearest Zn (at first 2.63 Å away) moves about 0.7 Å inwards, and its 2 nearest Tm (at first 3.04 Å away) move about 0.1 Å outwards.", "No run was made at a negative charge, since the search stops where PBEsol shows no level of the defect's own for more electrons, so such a state isn't ruled out.", "The study in r²SCAN has these doubts, which the hybrid hasn't tested. A separate search, for the crystal's doping limits, found this defect lower, with a formation energy at the valence-band top of 5.57 eV at a charge of −2, though perhaps on another site. So a stable charge or a level may be missing or wrong here.", "The remaining notes are on the crystal's structure and ground state.", "The ground state's band edges weren't searched for again with spin–orbit coupling, so its gap with that may be too wide."]}, "run_times": {"this_property": ["Our DFT code, r²SCAN DFPT permittivity and Born charges with their ground state (12 atoms, 48 k-points, 768-point k-mesh for the field's response in a reduced basis): 4.7 min on 16 vCPUs (AMD EPYC).", "Our DFT code, RPA@r²SCAN dielectric matrix at one q-point with its ground state (12 atoms, 3 k-points, 1,747 empty bands, 150 eV screening cutoff): 87 s on 16 vCPUs (AMD EPYC).", "Our DFT code, DD-RSH-CAM single point (12 atoms, 24 k-points): 72 s on 16 vCPUs (AMD EPYC).", "Our DFT code, DD-RSH-CAM's screened stand-in single point with band energies (12 atoms, 24 k-points, bands at 1 k-point): 2.9 min on 16 vCPUs (Intel Xeon).", "Our DFT code, r²SCAN single point, 2 runs (12 atoms): 7 s (24 k-points) and 13 s (120 k-points) on 4 vCPUs (AMD EPYC).", "Our DFT code, r²SCAN single point with band energies (12 atoms, 24 k-points, bands at 49 k-points): 9 s on 16 vCPUs (Intel Xeon).", "Our DFT code, r²SCAN single point with band energies, 2 runs (12 atoms): 7 s (24 k-points, bands at 8 k-points) and 18 s (81 k-points, bands at 4 k-points) on 4 vCPUs.", "Our DFT code, HSE06 single point with band energies (12 atoms, 24 k-points, bands at 1 k-point): 2.1 min on 16 vCPUs (Intel Xeon).", "Our DFT code, r²SCAN DFPT Γ-point phonons, permittivity and Born charges with their ground state (12 atoms, 48 k-points, 768-point k-mesh for the field's response in a reduced basis): 4.2 min on one H100 GPU.", "pydefect, finite-size charge corrections, 9 runs: 2 to 3 s each on 4 vCPUs, summing to 21 s.", "Its runs, timed or not, include those on the perfect crystal, and the semilocal search for the defect's structures."]}}